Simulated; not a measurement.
{"formula": "YSc3Te6", "space_group": "P2_1/m", "property": "relaxed structure and formation energy", "method": {"name": "r²SCAN+rVV10", "program": "dft"}, "notes": ["A learned potential took the relaxation's first steps, and DFT finished it. No distortion of lower symmetry was looked for, except any that an order of spins or orbitals brings, so the crystal may be unstable against one.", "The values with spin–orbit coupling rest on a further run, with no atom moved. All the others leave it out.", "The hull is built from a list of measured and predicted phases of these elements, in the same method. Most of those were relaxed by a learned potential and then loosely by DFT, which in a few left the potential's cell as it was.", "In our tests the cohesive energies of 22 transition metals missed by 0.4 eV per atom on average, and a compound carries its elements' errors in proportion.", "A label such as Sc1 counts that element's sites, in the structure's order.", "The formation energy is relative to hcp Y (ferromagnetic in r²SCAN+rVV10, unlike the real metal; the moments lower that metal by about 40 meV per Y atom), hcp Sc (ferromagnetic in r²SCAN+rVV10, unlike the real metal; the moments lower that metal by about 40 meV per Sc atom) and trigonal Te.", "Our list of phases has no other structure of this formula, so none was compared.", "Its band edges weren't searched for again with spin–orbit coupling, so its gap with that may be too wide. Its two gaps alone don't show whether spin–orbit coupling has inverted the bands.", "With spin–orbit coupling a gap in r²SCAN+rVV10 is usually too narrow, unless the bands are inverted, so it needn't be nearer the real one than the gap without."], "caution": "Some of these results are doubtful; see the notes after them.", "structure": {"cell": {"a": 12.028, "b": 4.173, "c": 12.259, "beta": 109.56}, "sites": [["Y", "2e", 0.048, 0.25, 0.1997], ["Sc", "2e", 0.1571, 0.25, 0.5832], ["Sc", "2e", 0.4368, 0.25, 0.3379], ["Sc", "2e", 0.6839, 0.25, 0.001], ["Te", "2e", 0.1162, 0.25, 0.9685], ["Te", "2e", 0.3905, 0.25, 0.5605], ["Te", "2e", 0.4791, 0.25, 0.1173], ["Te", "2e", 0.7371, 0.25, 0.774], ["Te", "2e", 0.801, 0.25, 0.2501], ["Te", "2e", 0.9182, 0.25, 0.5932]], "relaxed_in": "r²SCAN+rVV10", "before_relaxation": {"source": "a calculated one from the Alexandria database", "space_group": "P2_1/m", "cell": {"a": 12.064, "b": 4.195, "c": 12.334, "beta": 109.43}, "sites": [["Y", "2e", 0.048, 0.25, 0.1997], ["Sc", "2e", 0.1559, 0.25, 0.5824], ["Sc", "2e", 0.4364, 0.25, 0.3381], ["Sc", "2e", 0.6836, 0.25, 0.0025], ["Te", "2e", 0.1164, 0.25, 0.9688], ["Te", "2e", 0.3907, 0.25, 0.5608], ["Te", "2e", 0.4793, 0.25, 0.117], ["Te", "2e", 0.7375, 0.25, 0.7759], ["Te", "2e", 0.8016, 0.25, 0.2508], ["Te", "2e", 0.9169, 0.25, 0.5937]]}}, "values": {"formation_energy_eV_per_atom": -1.461, "energy_above_hull_meV_per_atom": 42, "cohesive_energy_eV_per_atom": 4.66, "band_gap_eV": 0.32, "gap_is_direct": false, "least_direct_gap_eV": 0.35, "density_g_per_cm3": 5.67, "volume_Å3_per_atom": 28.99, "magnetic_order": "none", "formation_energy_with_spin_orbit_eV_per_atom": -1.452, "band_gap_with_spin_orbit_eV": 0.19, "least_direct_gap_with_spin_orbit_eV": 0.23, "dimensions_of_bonding": 3, "is_polar": false, "nearest_neighbours_Å": {"Sc–Te": 2.85, "Y–Te": 3.13}, "neighbours": {"Y": "8 Te at 3.13 to 3.25 Å", "Sc1": "6 Te (2 at 2.85, 1 at 2.91 and 3 at 2.92 Å) [ScTe₆ octahedron, angles 85 to 97°]", "Sc2": "6 Te (3 at 2.91, 2 at 2.95 and 1 at 2.96 Å) [ScTe₆ octahedron, angles 83 to 96°]", "Sc3": "7 Te at 2.90 to 3.23 Å", "Te1": "2 Sc at 3.11 Å and 3 Y (2 at 3.13 and 1 at 3.20 Å)", "Te2": "4 Sc (3 at 2.91 and 1 at 2.96 Å)", "Te3": "4 Sc (2 at 2.90, 1 at 2.91 and 1 at 3.23 Å)", "Te4": "3 Sc (2 at 2.95 and 1 at 3.06 Å) and 2 Y at 3.25 Å", "Te5": "3 Sc (2 at 2.85 and 1 at 2.90 Å) and 1 Y at 3.23 Å", "Te6": "3 Sc at 2.92 Å and 2 Y at 3.20 Å"}, "lowest_mixture_of_other_formulas": [{"formula": "Sc2Te3", "space_group": "Fddd", "share_of_atoms": 0.75, "formation_energy_eV_per_atom": -1.442, "structure_is_from": "the Materials Project"}, {"formula": "Y2Te3", "space_group": "Fddd", "share_of_atoms": 0.25, "formation_energy_eV_per_atom": -1.685, "structure_is_from": "the Materials Project"}], "energy_above_that_mixture_meV_per_atom": 42}, "notes_on_the_results": {"notes": ["With a gap as narrow as this crystal's, r²SCAN+rVV10 can put the wrong valley lowest, as it does in Ge.", "Through its 8 Te, Y shares faces with 2 Y and 1 Sc, edges with 2 Y and 6 Sc, and corners with 6 Sc. Through its 6 Te, Sc1 shares edges with 3 Y and 4 Sc, and corners with 2 Y and 5 Sc (Sc–Te–Sc 122 to 131°). Through its 6 Te, Sc2 shares edges with 1 Y and 6 Sc, and corners with 2 Y and 4 Sc (Sc–Te–Sc 122 to 144°). Through its 7 Te, Sc3 shares a face with 1 Y, edges with 2 Y and 6 Sc, and corners with 2 Y and 3 Sc.", "No moments survive from a start with parallel spins.", "The band gap is indirect, from Γ to a point near k = (0.22, 0, −0.15). At their nearest, the two edges' k-points lie 0.12 Å⁻¹ apart. The least direct gap lies at a point near k = (0.1, 0, 0.02). Here k is in the reciprocal axes of the conventional cell.", "In r²SCAN+rVV10, a gap as narrow as this crystal's is often half the real one, or less."], "on_the_method": {"known_error": "On compounds with a large volume per atom in our tests, it missed measured formation enthalpies by 0.06 eV per atom and volumes by 1.7% on average. Its competing phases and elements may have used any of our builds. Put on one zero, their energies agreed within 0.13 meV per atom in nine of ten, but about one magnetic run in fifty ended in another state."}}, "run_times": {"relaxation_and_ground_state": ["The learned potential PET-MAD, first guess at the structure, which DFT may not use (20 atoms): 10 s on 4 vCPUs (Intel Xeon).", "r²SCAN+rVV10 single point, 4 runs (20 atoms): from 11 s (20 k-points, spin-polarised, light settings) to 19 s (96 k-points) on 16 vCPUs (AMD EPYC), summing to 58 s.", "r²SCAN+rVV10 single point, 2 runs (20 atoms, 20 k-points): 16 s (light settings) and 24 s on 4 vCPUs (AMD EPYC).", "r²SCAN+rVV10 relaxation (20 atoms, 36 k-points, 6 steps): 21 s on 16 vCPUs (AMD EPYC).", "r²SCAN+rVV10 single point with band energies, 3 runs (20 atoms, 48 k-points): from 12 s (bands at 16 k-points) to 31 s (bands at 101 k-points) on 16 vCPUs (AMD EPYC), summing to 59 s.", "r²SCAN+rVV10+SOC single point with band energies (20 atoms, 20 k-points, bands at 16 k-points): 39 s on 16 vCPUs (AMD EPYC).", "Together these used 51 vCPU-minutes."]}}